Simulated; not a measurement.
{"material": "amorphous SiO₂/largely crystalline HfO₂ with an oxide layer of 75% Ac and 25% Ce", "family": "dipole layers between amorphous silica and largely crystalline hafnia", "design": {"dopant": "Ac", "codopant": "Ce", "share": 25}, "added_cations_1e14_per_cm2": {"Ac": 5.44, "Ce": 1.81}, "method": "Learned potentials made this structure. NEP89 quenched the two films, and PET-MAD relaxed them, and then, with every mass set to 25 u, melted the middle of the stack at 5000 K, held it at 3200 K for 4.5 ps, cooled it to 1400 K in 9 ps and then to 100 K, and relaxed it. r²SCAN at 500 eV (PAW, Γ point, dipole correction) then relaxed it for up to 12 steps, towards 0.12 eV/Å. Atoms tagged 0 stayed where the potentials put them, and those tagged 2 moved as one body. The undoped stacks' and crystalline oxides' values were calculated beforehand in the DFT code, with the same PAW files. A threshold shift is the vacuum step of a blank, which is the same stack with a layer of HfO₂, less this stack's.", "check_against_measurements": "This method missed its check: for six elements, differences between mean shifts were 0.32 V off, where 0.25 was allowed and predicting no change gives 0.44. That supports a large change's direction, and not its size. The other quantities are unchecked. No measured shift was compared for Ac. No measured shift was compared for Ce.", "limits": "There is no silicon channel, gate metal or fixed charge, and the layer was put at the interface by hand. The potentials have no explicit long-range electrostatics. PET-MAD's energies favour large dipoles more than r²SCAN's do, so it probably exaggerates differences between layers. The slab's free faces can set its gap. The melt's height is fixed by an assumed volume for each oxide, which the added thickness mostly repeats.", "note": "This is one small glass. Its step scatters from glass to glass by 0.6 to 1.2 V, depending on the layer, so only the mean of many is a prediction. A state's shares are as the DFT code divides it among the atoms, and another division would give other shares.", "zero_of_the_shifts": "The blank only adds HfO₂ to HfO₂, which should shift nothing, yet its vacuum step lies 0.26 ± 0.05 V from that of the stack with no layer, for an unknown cause. So the zero of these shifts is unsure by about that much, and those from the blank were mostly more negative than the measured ones.", "threshold_shift_of_all_cells_V": {"mean": -0.518, "standard_error": 0.067, "cells": 126, "mean_from_the_stack_with_no_layer": -0.249}, "r2SCAN": {"vacuum_step_hafnia_less_silica_eV": -1.33, "slab_gap_eV": 1.635, "highest_filled_state_shares": {"Si": 0.02, "O": 0.94, "Hf": 0.02, "Ac": 0.01, "Ce": 0.01}, "lowest_empty_state_shares": {"Si": 0.0, "O": 0.04, "Hf": 0.0, "Ac": 0.0, "Ce": 0.96}, "threshold_shift_V": -0.535, "largest_force_left_eV_per_angstrom": 0.338, "dopants": {"Ac": {"effective_coordination_number": 6.19, "oxygen_bond_angstrom": 2.55, "share_of_its_oxygens_on_Si": 0.37, "share_of_its_oxygens_on_Hf": 0.63}, "Ce": {"effective_coordination_number": 4.67, "oxygen_bond_angstrom": 2.208, "share_of_its_oxygens_on_Si": 0.4, "share_of_its_oxygens_on_Hf": 0.7}}, "Si_O_Si_bridges": 43, "oxygens_on_one_Si": 11, "O_O_bonds": 0}, "structure_from_the_learned_potentials": {"cell_angstrom": [10.5, 10.5, 30.0], "elements": "Si O O O O Si O Si O O O O O O O O Si O O O O Si Si O Si Si Si Si O O O O O O O O O Si O O O Si Si O O O Si O Si Si Si Si O O Si O O O O O O O Si Si O O Si Si O Si O O O O O O O Hf O O O O O O Hf Hf Hf Hf Hf Hf Hf O O Hf Hf Hf Hf Hf Hf Hf Hf Hf Hf O O O O O Hf O O O Hf O O Hf O O O O O O O O O O O O O Hf O O Hf O O O O O Hf O O O O O Ac O O Ac O O Ac O O O Ac Ac O O Ce O O Ac O Ce O", "tags": "000001100110010111111111100010001000000110111110011101001001010011111110221112121112121112222121111112212212211121221112221222122211222211122112111111111111111111111", "positions_angstrom": [[9.438, 1.567, 7.436], [3.667, 6.087, 7.595], [10.252, 8.343, 5.815], [7.912, 2.169, 7.589], [0.241, 3.894, 8.717], [10.227, 7.727, 12.332], [6.99, 6.678, 14.46], [0.986, 3.529, 7.343], [6.335, 0.138, 7.35], [8.427, 3.997, 15.415], [6.122, 6.82, 12.136], [3.45, 8.221, 9.118], [4.907, 9.695, 5.458], [1.619, 2.272, 10.738], [9.073, 8.654, 8.315], [0.44, 0.328, 14.032], [7.657, 4.091, 11.242], [4.462, 1.315, 11.595], [1.299, 4.937, 10.593], [3.908, 3.562, 10.364], [1.155, 8.067, 13.066], [8.164, 7.032, 15.61], [6.386, 5.708, 13.331], [2.654, 3.952, 12.596], [10.264, 4.916, 9.846], [6.342, 1.71, 7.705], [2.511, 9.424, 8.528], [1.383, 8.343, 6.019], [8.313, 0.702, 13.48], [2.467, 2.821, 7.466], [5.47, 8.047, 7.399], [5.261, 2.635, 6.889], [9.315, 0.518, 20.586], [9.355, 0.16, 6.655], [1.267, 4.969, 6.669], [10.402, 2.577, 6.58], [9.43, 6.233, 9.055], [3.481, 10.419, 5.87], [10.253, 1.352, 8.83], [1.763, 10.347, 9.67], [5.256, 6.638, 9.67], [2.72, 5.62, 6.349], [3.397, 4.701, 13.927], [7.132, 5.227, 10.257], [5.713, 1.823, 9.206], [1.675, 8.061, 15.748], [2.375, 3.734, 10.967], [7.583, 8.795, 6.07], [6.082, 9.27, 6.535], [5.112, 2.38, 10.6], [2.266, 7.819, 14.25], [9.157, 7.736, 9.61], [2.229, 6.995, 5.585], [8.98, 8.49, 12.968], [9.071, 9.065, 6.726], [2.196, 9.582, 5.3], [10.04, 6.114, 12.343], [1.453, 8.596, 7.625], [3.56, 4.339, 5.682], [7.644, 7.825, 10.275], [3.37, 10.364, 7.51], [10.262, 8.137, 10.714], [4.518, 7.212, 8.408], [3.714, 2.834, 6.369], [10.093, 2.596, 13.14], [9.22, 3.991, 10.784], [9.858, 0.984, 13.01], [6.558, 6.678, 10.56], [6.545, 2.932, 11.28], [0.691, 1.021, 10.128], [5.039, 4.896, 13.665], [3.457, 1.497, 5.439], [0.335, 9.821, 22.674], [3.84, 2.047, 22.882], [7.653, 6.274, 16.957], [8.748, 5.63, 20.13], [9.215, 8.539, 21.081], [7.338, 0.575, 24.262], [5.746, 3.293, 16.97], [7.334, 9.821, 22.675], [5.54, 3.205, 21.04], [5.001, 0.741, 20.156], [2.492, 0.548, 16.021], [5.586, 6.982, 24.693], [7.22, 4.378, 20.502], [3.838, 0.573, 24.261], [9.141, 1.788, 18.954], [7.591, 9.703, 20.546], [4.271, 10.061, 15.896], [2.086, 8.412, 23.158], [9.087, 3.165, 23.178], [9.085, 4.539, 24.647], [2.088, 1.725, 24.698], [9.593, 7.317, 19.463], [5.587, 8.412, 23.158], [5.881, 1.757, 18.571], [0.653, 10.152, 20.387], [9.414, 4.857, 17.01], [3.89, 9.526, 20.469], [4.714, 4.648, 17.964], [3.67, 2.293, 20.667], [7.336, 5.832, 24.272], [3.836, 5.832, 24.272], [4.003, 2.712, 18.763], [9.086, 6.981, 24.693], [5.585, 9.786, 24.625], [2.713, 4.766, 18.111], [2.084, 4.539, 24.647], [5.588, 3.164, 23.179], [5.081, 0.55, 14.387], [7.447, 3.122, 18.928], [8.907, 1.377, 16.93], [0.336, 5.831, 24.271], [5.604, 8.593, 15.973], [3.835, 4.572, 22.693], [0.338, 0.575, 24.261], [3.974, 8.782, 18.583], [0.508, 0.994, 18.658], [1.945, 3.334, 20.961], [0.336, 4.573, 22.691], [5.586, 4.54, 24.646], [7.337, 4.574, 22.692], [4.52, 6.392, 17.089], [0.337, 2.05, 22.882], [9.09, 9.784, 24.626], [2.085, 6.981, 24.691], [0.48, 4.254, 15.936], [3.837, 7.295, 22.876], [0.336, 7.295, 22.874], [9.087, 8.411, 23.158], [3.188, 3.566, 15.031], [9.064, 3.261, 21.022], [2.089, 3.164, 23.178], [9.088, 1.724, 24.7], [7.336, 7.295, 22.875], [7.339, 2.05, 22.884], [9.542, 6.337, 15.177], [0.374, 8.876, 18.825], [0.225, 4.447, 20.533], [5.59, 1.724, 24.7], [2.088, 9.786, 24.626], [5.894, 5.499, 19.341], [7.408, 0.534, 19.057], [3.832, 9.82, 22.673], [2.14, 7.054, 17.991], [5.722, 8.718, 20.949], [10.205, 6.556, 17.686], [1.891, 2.723, 17.161], [3.405, 8.988, 14.067], [10.224, 3.682, 18.577], [7.085, 2.12, 15.356], [10.306, 0.586, 11.438], [0.792, 6.251, 20.084], [5.517, 0.648, 17.022], [6.894, 9.206, 13.609], [2.864, 1.037, 13.324], [8.295, 8.64, 15.695], [2.478, 0.646, 20.494], [5.976, 7.716, 17.933], [7.566, 4.672, 12.808], [7.813, 8.345, 19.0], [10.428, 9.913, 16.315], [2.766, 6.21, 14.11], [10.055, 4.58, 13.879], [2.112, 8.664, 20.984]]}, "structure_after_r2SCAN": {"cell_angstrom": [10.5, 10.5, 30.0], "elements": "Si O O O O Si O Si O O O O O O O O Si O O O O Si Si O Si Si Si Si O O O O O O O O O Si O O O Si Si O O O Si O Si Si Si Si O O Si O O O O O O O Si Si O O Si Si O Si O O O O O O O Hf O O O O O O Hf Hf Hf Hf Hf Hf Hf O O Hf Hf Hf Hf Hf Hf Hf Hf Hf Hf O O O O O Hf O O O Hf O O Hf O O O O O O O O O O O O O Hf O O Hf O O O O O Hf O O O O O Ac O O Ac O O Ac O O O Ac Ac O O Ce O O Ac O Ce O", "tags": "000001100110010111111111100010001000000110111110011101001001010011111110221112121112121112222121111112212212211121221112221222122211222211122112111111111111111111111", "positions_angstrom": [[9.438, 1.567, 7.436], [3.667, 6.087, 7.595], [10.252, 8.343, 5.815], [7.912, 2.169, 7.589], [0.241, 3.894, 8.717], [10.282, 7.413, 12.083], [7.082, 6.362, 14.37], [0.986, 3.529, 7.343], [6.335, 0.138, 7.35], [8.567, 3.816, 15.116], [6.147, 6.553, 12.036], [3.45, 8.221, 9.118], [4.907, 9.695, 5.458], [1.678, 2.13, 10.762], [9.073, 8.654, 8.315], [0.526, 0.096, 13.811], [7.762, 3.885, 11.11], [4.613, 1.06, 11.51], [1.542, 4.756, 10.518], [4.043, 3.404, 10.448], [1.208, 7.596, 12.856], [8.409, 6.713, 15.332], [6.492, 5.445, 13.202], [2.694, 3.676, 12.648], [10.354, 4.935, 9.992], [6.342, 1.71, 7.705], [2.511, 9.424, 8.528], [1.383, 8.343, 6.019], [8.38, 0.173, 13.304], [2.467, 2.821, 7.466], [5.47, 8.047, 7.399], [5.261, 2.635, 6.889], [9.666, 0.19, 20.313], [9.355, 0.16, 6.655], [1.267, 4.969, 6.669], [10.402, 2.577, 6.58], [9.43, 6.233, 9.055], [3.481, 10.419, 5.87], [10.253, 1.352, 8.83], [1.779, 10.311, 9.663], [5.28, 6.551, 9.611], [2.72, 5.62, 6.349], [3.551, 4.464, 13.866], [7.145, 5.004, 10.134], [5.759, 1.768, 9.189], [1.781, 7.833, 15.508], [2.496, 3.552, 10.986], [7.583, 8.795, 6.07], [6.082, 9.27, 6.535], [5.218, 2.218, 10.624], [2.364, 7.529, 14.024], [9.145, 7.706, 9.577], [2.229, 6.995, 5.585], [9.003, 7.864, 12.898], [9.071, 9.065, 6.726], [2.196, 9.582, 5.3], [10.136, 5.837, 11.568], [1.453, 8.596, 7.625], [3.56, 4.339, 5.682], [7.619, 7.7, 10.243], [3.37, 10.364, 7.51], [10.249, 8.22, 10.642], [4.518, 7.212, 8.408], [3.714, 2.834, 6.369], [9.747, 2.293, 13.127], [9.299, 3.739, 10.684], [9.856, 0.676, 12.864], [6.604, 6.469, 10.457], [6.668, 2.717, 11.29], [0.702, 0.977, 10.082], [5.17, 4.591, 13.488], [3.457, 1.497, 5.439], [0.698, 9.507, 22.277], [4.203, 1.733, 22.486], [7.959, 5.935, 16.719], [9.076, 5.356, 19.836], [9.547, 8.212, 20.693], [7.701, 0.261, 23.866], [6.101, 3.041, 16.666], [7.697, 9.507, 22.279], [5.933, 2.865, 20.629], [5.311, 0.472, 19.766], [2.707, 0.273, 15.765], [5.949, 6.668, 24.297], [7.519, 4.148, 20.109], [4.201, 0.259, 23.865], [9.482, 1.548, 18.744], [7.934, 9.419, 20.186], [4.504, 9.86, 15.87], [2.45, 8.098, 22.762], [9.45, 2.851, 22.782], [9.448, 4.225, 24.251], [2.451, 1.411, 24.301], [9.85, 7.004, 19.041], [5.95, 8.098, 22.762], [6.268, 1.604, 18.24], [0.98, 9.823, 20.026], [9.565, 4.414, 16.79], [4.249, 9.274, 20.053], [4.95, 4.383, 17.564], [3.998, 1.994, 20.278], [7.699, 5.517, 23.876], [4.199, 5.518, 23.876], [4.328, 2.443, 18.392], [9.449, 6.666, 24.297], [5.948, 9.472, 24.229], [2.98, 4.533, 17.896], [2.448, 4.225, 24.25], [5.951, 2.85, 22.782], [5.237, 0.244, 14.249], [7.896, 3.006, 18.5], [9.148, 1.235, 16.687], [0.699, 5.517, 23.875], [5.731, 8.331, 15.6], [4.198, 4.258, 22.297], [0.7, 0.261, 23.865], [4.322, 8.708, 18.067], [0.782, 0.659, 18.36], [2.288, 3.056, 20.586], [0.699, 4.259, 22.295], [5.949, 4.226, 24.25], [7.7, 4.259, 22.296], [4.804, 6.159, 16.744], [0.7, 1.736, 22.486], [9.452, 9.47, 24.23], [2.448, 6.667, 24.295], [0.576, 3.848, 15.587], [4.2, 6.981, 22.48], [0.699, 6.98, 22.478], [9.45, 8.096, 22.762], [3.471, 3.489, 15.125], [9.425, 2.947, 20.641], [2.452, 2.85, 22.782], [9.451, 1.41, 24.304], [7.699, 6.98, 22.479], [7.702, 1.735, 22.487], [9.767, 6.057, 14.789], [0.638, 8.552, 18.451], [0.59, 4.199, 20.173], [5.953, 1.41, 24.304], [2.451, 9.472, 24.23], [6.142, 5.184, 18.974], [7.733, 0.4, 18.879], [4.195, 9.506, 22.277], [2.425, 6.822, 17.701], [6.048, 8.422, 20.554], [10.476, 6.103, 17.338], [2.106, 2.447, 16.928], [3.49, 8.675, 13.748], [10.604, 3.375, 18.3], [7.292, 1.84, 14.929], [10.28, 0.459, 11.303], [1.074, 6.02, 19.737], [5.94, 0.358, 16.795], [6.856, 8.822, 13.362], [2.981, 0.522, 13.142], [8.418, 8.293, 15.599], [2.795, 0.358, 20.15], [6.316, 7.458, 17.464], [7.72, 4.521, 12.65], [8.114, 8.131, 18.602], [10.58, 9.687, 16.116], [2.941, 5.97, 13.987], [10.164, 4.282, 13.645], [2.495, 8.349, 20.55]]}, "run_times": ["melt and quench of 2 cells with the learned potential PET-MAD, 64 runs (165 atoms): 2,107 to 7,137 s each on 4 vCPUs (AMD EPYC, Intel Xeon).", "r²SCAN relaxation, 128 runs (165 atoms): 450 to 18,720 s each on 16 vCPUs (AMD EPYC, Intel Xeon).", "HSE06 single point, 4 runs (165 atoms): 809 to 3,202 s each on 16 vCPUs (AMD EPYC, Intel Xeon)."]}